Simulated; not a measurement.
{"material": "amorphous SiO₂/largely crystalline HfO₂ with an oxide layer of 75% La and 25% Li", "family": "dipole layers between amorphous silica and largely crystalline hafnia", "design": {"dopant": "La", "codopant": "Li", "share": 25}, "added_cations_1e14_per_cm2": {"La": 5.44, "Li": 1.81}, "method": "Learned potentials made this structure. NEP89 quenched the two films, and PET-MAD relaxed them, and then, with every mass set to 25 u, melted the middle of the stack at 5000 K, held it at 3200 K for 4.5 ps, cooled it to 1400 K in 9 ps and then to 100 K, and relaxed it. r²SCAN at 500 eV (PAW, Γ point, dipole correction) then relaxed it for up to 12 steps, towards 0.12 eV/Å. Atoms tagged 0 stayed where the potentials put them, and those tagged 2 moved as one body. The undoped stacks' and crystalline oxides' values were calculated beforehand in the DFT code, with the same PAW files. A threshold shift is the vacuum step of a blank, which is the same stack with a layer of HfO₂, less this stack's.", "check_against_measurements": "This method missed its check: for six elements, differences between mean shifts were 0.32 V off, where 0.25 was allowed and predicting no change gives 0.44. That supports a large change's direction, and not its size. The other quantities are unchecked. No measured shift was compared for Li.", "limits": "There is no silicon channel, gate metal or fixed charge, and the layer was put at the interface by hand. The potentials have no explicit long-range electrostatics. PET-MAD's energies favour large dipoles more than r²SCAN's do, so it probably exaggerates differences between layers. The slab's free faces can set its gap. The melt's height is fixed by an assumed volume for each oxide, which the added thickness mostly repeats.", "note": "This is one small glass. Its step scatters from glass to glass by 0.6 to 1.2 V, depending on the layer, so only the mean of many is a prediction. A state's shares are as the DFT code divides it among the atoms, and another division would give other shares.", "zero_of_the_shifts": "The blank only adds HfO₂ to HfO₂, which should shift nothing, yet its vacuum step lies 0.26 ± 0.05 V from that of the stack with no layer, for an unknown cause. So the zero of these shifts is unsure by about that much, and those from the blank were mostly more negative than the measured ones.", "threshold_shift_of_all_cells_V": {"mean": -0.738, "standard_error": 0.068, "cells": 127, "mean_from_the_stack_with_no_layer": -0.471}, "r2SCAN": {"vacuum_step_hafnia_less_silica_eV": -1.345, "slab_gap_eV": 4.131, "highest_filled_state_shares": {"Si": 0.02, "O": 0.92, "Hf": 0.0, "La": 0.02, "Li": 0.04}, "lowest_empty_state_shares": {"Si": 0.0, "O": 0.4, "Hf": 0.53, "La": 0.07, "Li": 0.0}, "threshold_shift_V": -0.496, "largest_force_left_eV_per_angstrom": 0.105, "dopants": {"La": {"effective_coordination_number": 5.62, "oxygen_bond_angstrom": 2.438, "share_of_its_oxygens_on_Si": 0.67, "share_of_its_oxygens_on_Hf": 0.44}, "Li": {"effective_coordination_number": 3.11, "oxygen_bond_angstrom": 1.896, "share_of_its_oxygens_on_Si": 0.6, "share_of_its_oxygens_on_Hf": 0.4}}, "Si_O_Si_bridges": 40, "oxygens_on_one_Si": 16, "O_O_bonds": 0}, "structure_from_the_learned_potentials": {"cell_angstrom": [10.5, 10.5, 29.0], "elements": "Si O O O O Si Si O O O Si O Si O O Si Si O Si Si O O O O O O O Si O O Si O O O O O O O Si O Si Si O O Si O Si O O O O Si O O O O Si O O O Si O O Si O O Si O O Si Si Si O O O O Hf O O Hf Hf O O O O O Hf O O O O O Hf O O O Hf O O O O O O Hf O O Hf Hf Hf O O O O O Hf O O Hf Hf Hf O O Hf O O Hf O O O O Hf Hf O O Hf O Hf O Hf Hf O Hf Hf O O O La La La O La O La O O O Li La O Li O O", "tags": "111110100100100011010101010011010011110010011010100100100001111001011011112111211211121112121122212211112122121221111112222221212122112222122222111111111111111111", "positions_angstrom": [[0.633, 9.042, 14.688], [0.489, 6.592, 12.482], [10.104, 2.845, 10.264], [10.202, 8.948, 13.222], [10.304, 8.84, 16.073], [1.683, 9.349, 5.878], [9.294, 6.66, 9.638], [3.358, 4.165, 8.474], [4.925, 0.256, 5.636], [9.069, 7.708, 10.923], [9.61, 0.079, 6.062], [5.833, 0.377, 8.102], [6.877, 3.557, 12.067], [0.012, 7.313, 8.754], [5.95, 8.423, 5.306], [5.747, 9.278, 8.372], [8.563, 2.188, 9.97], [3.908, 0.071, 16.473], [7.364, 8.308, 6.15], [8.776, 2.826, 14.221], [2.105, 6.207, 7.721], [7.936, 1.388, 14.157], [8.967, 1.576, 5.884], [0.272, 5.235, 14.742], [4.511, 8.769, 7.427], [5.614, 8.508, 9.793], [7.072, 8.589, 7.734], [4.584, 9.181, 5.833], [8.744, 0.817, 10.772], [5.954, 2.411, 12.806], [1.116, 0.447, 8.183], [3.146, 2.361, 15.506], [8.209, 4.13, 6.574], [3.106, 8.949, 5.155], [0.666, 4.052, 12.282], [4.336, 7.982, 12.02], [7.363, 3.099, 10.59], [6.103, 4.948, 12.068], [8.014, 2.541, 6.806], [8.266, 6.064, 8.475], [9.666, 7.518, 12.48], [0.682, 6.831, 7.35], [0.907, 7.991, 6.271], [2.465, 0.426, 12.015], [6.315, 1.296, 13.948], [1.533, 2.036, 8.168], [1.086, 5.277, 13.332], [8.243, 2.182, 8.378], [1.512, 4.869, 9.968], [2.145, 10.183, 7.19], [6.48, 2.259, 6.399], [2.726, 0.324, 10.443], [10.131, 0.107, 7.62], [10.202, 5.732, 6.694], [1.228, 0.04, 14.53], [7.892, 6.78, 5.981], [8.597, 5.654, 6.925], [3.987, 2.076, 7.208], [8.492, 9.428, 5.743], [9.548, 5.316, 10.485], [4.374, 1.64, 16.278], [3.582, 6.632, 9.812], [8.49, 7.052, 13.481], [5.31, 1.259, 6.84], [0.48, 10.253, 5.184], [3.425, 1.649, 9.758], [3.064, 2.584, 8.406], [1.199, 0.146, 9.781], [3.32, 9.384, 10.019], [2.675, 5.5, 9.041], [4.16, 8.054, 10.429], [0.231, 4.271, 10.749], [1.499, 0.376, 17.969], [5.75, 1.85, 15.41], [1.946, 9.275, 22.031], [0.144, 7.904, 19.737], [7.239, 9.357, 18.641], [3.815, 7.948, 19.82], [8.944, 9.275, 22.03], [3.744, 9.448, 18.318], [1.989, 6.942, 19.71], [3.696, 8.948, 23.844], [6.864, 5.895, 15.745], [9.143, 5.352, 18.056], [0.176, 0.114, 20.112], [1.942, 1.302, 21.83], [0.199, 4.141, 18.725], [0.092, 5.442, 20.252], [5.446, 5.302, 18.246], [5.445, 4.023, 22.03], [7.123, 7.936, 20.01], [8.946, 4.027, 22.033], [5.494, 6.66, 19.776], [3.679, 5.423, 20.121], [3.695, 1.256, 23.784], [0.194, 6.508, 23.795], [3.697, 10.387, 22.313], [7.235, 5.44, 20.194], [7.195, 6.506, 23.789], [1.946, 4.026, 22.028], [2.032, 8.336, 18.076], [7.326, 0.116, 20.239], [3.534, 0.143, 19.977], [5.368, 1.578, 19.701], [0.198, 3.697, 23.843], [5.457, 8.041, 17.871], [5.445, 7.802, 23.42], [0.194, 10.389, 22.314], [5.192, 6.531, 16.469], [7.194, 3.697, 23.845], [1.815, 5.49, 18.327], [0.194, 8.95, 23.843], [8.943, 1.303, 21.833], [1.825, 3.0, 18.067], [3.534, 4.268, 18.344], [5.594, 0.05, 18.403], [3.663, 2.717, 19.853], [8.992, 1.475, 19.676], [8.859, 6.668, 19.688], [8.944, 7.803, 23.421], [8.946, 6.554, 21.836], [3.696, 6.506, 23.792], [5.444, 2.551, 23.419], [5.443, 1.302, 21.833], [0.195, 1.256, 23.786], [1.861, 1.526, 19.676], [7.193, 8.948, 23.844], [3.734, 5.167, 16.396], [5.443, 6.55, 21.836], [0.22, 2.698, 20.155], [8.945, 2.551, 23.419], [1.944, 7.804, 23.424], [9.432, 2.674, 18.004], [7.112, 2.514, 19.434], [0.196, 5.141, 22.321], [5.446, 9.273, 22.028], [3.696, 5.14, 22.318], [7.196, 1.255, 23.791], [0.105, 9.284, 18.242], [7.196, 5.138, 22.318], [1.944, 6.554, 21.839], [1.945, 2.551, 23.416], [7.196, 10.389, 22.317], [3.695, 3.697, 23.844], [5.719, 10.359, 13.652], [10.275, 2.253, 14.055], [3.583, 9.542, 13.857], [9.192, 6.419, 15.8], [0.952, 1.833, 16.05], [8.261, 3.69, 12.948], [0.015, 0.795, 12.202], [8.728, 7.982, 18.021], [6.129, 6.867, 13.104], [2.639, 5.25, 13.614], [1.862, 8.041, 14.598], [4.789, 2.531, 17.635], [2.748, 6.475, 14.988], [7.283, 3.724, 17.433], [4.642, 7.521, 14.861], [3.444, 4.077, 14.756], [8.885, 0.038, 18.181], [8.585, 3.646, 15.574]]}, "structure_after_r2SCAN": {"cell_angstrom": [10.5, 10.5, 29.0], "elements": "Si O O O O Si Si O O O Si O Si O O Si Si O Si Si O O O O O O O Si O O Si O O O O O O O Si O Si Si O O Si O Si O O O O Si O O O O Si O O O Si O O Si O O Si O O Si Si Si O O O O Hf O O Hf Hf O O O O O Hf O O O O O Hf O O O Hf O O O O O O Hf O O Hf Hf Hf O O O O O Hf O O Hf Hf Hf O O Hf O O Hf O O O O Hf Hf O O Hf O Hf O Hf Hf O Hf Hf O O O La La La O La O La O O O Li La O Li O O", "tags": "111110100100100011010101010011010011110010011010100100100001111001011011112111211211121112121122212211112122121221111112222221212122112222122222111111111111111111", "positions_angstrom": [[0.39, 9.048, 14.582], [0.327, 6.643, 12.402], [10.043, 2.864, 10.244], [9.972, 8.964, 13.134], [10.021, 8.898, 15.946], [1.683, 9.349, 5.878], [9.268, 6.683, 9.613], [3.358, 4.165, 8.474], [4.925, 0.256, 5.636], [8.949, 7.741, 10.842], [9.61, 0.079, 6.062], [5.833, 0.377, 8.102], [6.683, 3.461, 11.969], [0.012, 7.313, 8.754], [5.95, 8.423, 5.306], [5.747, 9.278, 8.372], [8.503, 2.209, 9.964], [3.593, 0.047, 16.265], [7.364, 8.308, 6.15], [8.586, 2.86, 14.16], [2.105, 6.207, 7.721], [7.729, 1.449, 14.287], [8.967, 1.576, 5.884], [0.172, 5.315, 14.674], [4.511, 8.769, 7.427], [5.598, 8.529, 9.797], [7.072, 8.589, 7.734], [4.584, 9.181, 5.833], [8.672, 0.853, 10.792], [5.85, 2.224, 12.651], [1.116, 0.447, 8.183], [2.814, 2.366, 15.383], [8.209, 4.13, 6.574], [3.106, 8.949, 5.155], [0.565, 4.082, 12.256], [4.27, 7.974, 11.986], [7.252, 3.097, 10.5], [5.82, 4.796, 11.991], [8.014, 2.541, 6.806], [8.266, 6.064, 8.475], [9.48, 7.535, 12.401], [0.682, 6.831, 7.35], [0.907, 7.991, 6.271], [2.452, 0.421, 11.991], [6.148, 1.238, 13.918], [1.533, 2.036, 8.168], [0.957, 5.356, 13.251], [8.243, 2.182, 8.378], [1.487, 4.871, 9.951], [2.145, 10.183, 7.19], [6.48, 2.259, 6.399], [2.722, 0.316, 10.425], [10.131, 0.107, 7.62], [10.202, 5.732, 6.694], [1.01, 0.036, 14.377], [7.892, 6.78, 5.981], [8.597, 5.654, 6.925], [3.987, 2.076, 7.208], [8.492, 9.428, 5.743], [9.512, 5.342, 10.463], [4.044, 1.619, 16.119], [3.594, 6.626, 9.789], [8.297, 7.003, 13.365], [5.31, 1.259, 6.84], [0.48, 10.253, 5.184], [3.421, 1.64, 9.751], [3.064, 2.584, 8.406], [1.184, 0.147, 9.778], [3.281, 9.371, 9.978], [2.675, 5.5, 9.041], [4.138, 8.058, 10.396], [0.183, 4.29, 10.712], [1.342, 0.208, 17.897], [5.433, 1.892, 15.282], [1.541, 9.222, 21.862], [-0.252, 7.828, 19.604], [6.827, 9.277, 18.463], [3.409, 7.91, 19.624], [8.539, 9.222, 21.86], [3.247, 9.449, 18.178], [1.6, 6.854, 19.533], [3.291, 8.896, 23.674], [6.545, 5.817, 15.57], [8.743, 5.257, 17.915], [-0.214, 0.052, 19.918], [1.537, 1.249, 21.66], [-0.192, 4.052, 18.571], [-0.304, 5.367, 20.084], [5.099, 5.209, 18.117], [5.04, 3.97, 21.86], [6.75, 7.888, 19.855], [8.541, 3.974, 21.864], [5.108, 6.621, 19.606], [3.287, 5.381, 19.946], [3.29, 1.203, 23.614], [-0.211, 6.455, 23.625], [3.292, 10.335, 22.144], [6.837, 5.394, 20.043], [6.79, 6.454, 23.62], [1.541, 3.974, 21.859], [1.609, 8.195, 17.913], [6.901, 0.07, 20.061], [3.155, 0.092, 19.884], [5.009, 1.502, 19.539], [-0.207, 3.644, 23.673], [5.126, 7.948, 17.735], [5.04, 7.749, 23.25], [-0.211, 10.337, 22.145], [4.892, 6.451, 16.357], [6.789, 3.644, 23.675], [1.423, 5.383, 18.166], [-0.211, 8.897, 23.673], [8.538, 1.25, 21.663], [1.454, 2.904, 17.935], [3.17, 4.207, 18.183], [5.152, -0.052, 18.269], [3.298, 2.662, 19.714], [8.594, 1.397, 19.498], [8.464, 6.593, 19.521], [8.539, 7.75, 23.251], [8.541, 6.501, 21.666], [3.292, 6.454, 23.622], [5.04, 2.498, 23.25], [5.038, 1.249, 21.664], [-0.21, 1.204, 23.616], [1.516, 1.486, 19.556], [6.788, 8.895, 23.674], [3.399, 5.117, 16.272], [5.038, 6.497, 21.666], [-0.175, 2.629, 20.002], [8.54, 2.498, 23.249], [1.539, 7.751, 23.254], [9.075, 2.556, 17.824], [6.744, 2.456, 19.239], [-0.21, 5.089, 22.151], [5.041, 9.22, 21.858], [3.291, 5.087, 22.149], [6.791, 1.203, 23.621], [-0.278, 9.198, 18.13], [6.791, 5.086, 22.148], [1.539, 6.501, 21.669], [1.54, 2.499, 23.246], [6.791, 10.337, 22.147], [3.29, 3.645, 23.674], [5.626, 10.26, 13.727], [10.077, 2.281, 13.973], [3.428, 9.487, 13.805], [8.937, 6.324, 15.673], [0.663, 1.708, 15.963], [8.047, 3.664, 12.869], [-0.008, 0.844, 12.128], [8.371, 7.907, 17.856], [5.912, 6.692, 13.084], [2.52, 5.362, 13.478], [1.627, 8.06, 14.534], [4.431, 2.453, 17.506], [2.491, 6.505, 14.934], [6.92, 3.622, 17.213], [4.366, 7.464, 14.779], [3.112, 4.079, 14.641], [8.489, -0.049, 18.026], [8.444, 3.778, 15.463]]}, "run_times": ["melt and quench of 2 cells with the learned potential PET-MAD, 64 runs (162 atoms): 2,010 to 5,324 s each on 4 vCPUs (AMD EPYC, Intel Xeon).", "r²SCAN relaxation, 127 runs (162 atoms): 122 to 1,111 s each on 16 vCPUs (AMD EPYC, Intel Xeon).", "HSE06 single point, 4 runs (162 atoms): 418 to 564 s each on 16 vCPUs (AMD EPYC)."]}